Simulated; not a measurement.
{"formula": "Tl2PuSe3", "space_group": "C2/m", "property": "relaxed structure and formation energy", "method": {"name": "r²SCAN+rVV10", "program": "dft", "known_error": "On compounds of Pa to Cm in our tests, with or without rVV10, it missed over 50 measured formation enthalpies by 0.07 to 0.08 eV per atom and 147 volumes by 2.2% on average."}, "notes": ["A learned potential took the relaxation's first steps, and DFT finished it. No distortion of lower symmetry was looked for, except any that an order of spins or orbitals brings, so the crystal may be unstable against one.", "The values with spin–orbit coupling rest on a further run, with no atom moved and the spins started along c. All the others leave it out. With Pa to Cm we haven't tested the coupling's effect on the formation energy against measurement, and it can differ much between functionals and between programs.", "The hull is built from a list of measured and predicted phases of these elements, in the same method. Most of those were relaxed by a learned potential and then loosely by DFT, which in a few left the potential's cell as it was.", "In our tests the cohesive energies of Th to Cm missed by up to 1 eV per atom.", "Without spin–orbit coupling, which lowers free atoms of Tl, Pb, Bi and Po, the cohesive energy is too high.", "The density takes Pu's mass number as 244.", "A label such as Tl1 counts that element's sites, in the structure's order.", "Our list of phases has no other structure of this formula, so none was compared.", "A partly filled 5f shell has several states in r²SCAN, and a calculation can end in one that is up to 0.1 eV per atom above the lowest, with another gap and another ranking of the magnetic orders.", "The moments on plutonium are the spins alone, without the orbital moment, which opposes the spin and is usually as large or larger. The real moments on plutonium, and their order, may be quite different, or they may vanish. With five 5f electrons plutonium's real moment is about 1 μB at most, and with six it is zero, so a larger spin here doesn't mean a larger real moment.", "Plutonium has no stable isotope, so this crystal is radioactive.", "r²SCAN+rVV10 can choose the wrong magnetic order, or give one to a crystal that really has none."], "caution": "Some of these results are doubtful; see the notes after them.", "structure": {"cell": {"a": 7.564, "b": 12.654, "c": 7.826, "beta": 107.29}, "sites": [["Tl", "2a", 0, 0, 0], ["Tl", "2d", 0, 0.5, 0.5], ["Tl", "4g", 0, 0.3481, 0], ["Pu", "4h", 0, 0.1694, 0.5], ["Se", "4i", 0.1963, 0, 0.7015], ["Se", "8j", 0.2381, 0.1866, 0.2795]], "relaxed_in": "r²SCAN+rVV10", "before_relaxation": {"source": "a calculated one from the Alexandria database", "space_group": "C2/m", "cell": {"a": 7.538, "b": 12.884, "c": 7.956, "beta": 107.63}, "sites": [["Tl", "2a", 0, 0, 0], ["Tl", "2d", 0, 0.5, 0.5], ["Tl", "4g", 0, 0.3454, 0], ["Pu", "4h", 0, 0.1688, 0.5], ["Se", "4i", 0.1944, 0, 0.7005], ["Se", "8j", 0.2403, 0.1873, 0.2847]]}}, "values": {"formation_energy_eV_per_atom": -1.048, "energy_above_hull_meV_per_atom": 15, "cohesive_energy_eV_per_atom": 3.8, "band_gap_eV": 0.09, "gap_is_direct": false, "least_direct_gap_eV": 0.14, "density_g_per_cm3": 8.26, "volume_Å3_per_atom": 29.8, "magnetic_order": "antiferromagnetic", "kind_of_order_is_decided_in_this_method": true, "net_moment_μB_per_formula_unit": 0.0, "formation_energy_with_spin_orbit_eV_per_atom": -1.012, "band_gap_with_spin_orbit_eV": 0.11, "dimensions_of_bonding": 3, "is_polar": false, "nearest_neighbours_Å": {"Pu–Se": 2.81, "Tl–Se": 3.12}, "neighbours": {"Tl1": "6 Se (2 at 3.12 and 4 at 3.36 Å) [TlSe₆ octahedron, angles 78 to 102°]", "Tl2": "6 Se (2 at 3.15 and 4 at 3.23 Å) [TlSe₆ octahedron, angles 81 to 99°]", "Tl3": "6 Se (2 at 3.14, 2 at 3.35 and 2 at 3.39 Å) [TlSe₆ octahedron, angles 76 to 110°]", "Pu": "6 Se (2 at 2.81, 2 at 2.85 and 2 at 2.86 Å) [PuSe₆ octahedron, angles 81 to 101°]", "Se1": "2 Pu at 2.81 Å (99° apart) and 4 Tl (1 at 3.12, 1 at 3.15 and 2 at 3.35 Å)", "Se2": "2 Pu at 2.85 and 2.86 Å and 4 Tl at 3.14 to 3.39 Å"}, "shortest_distances_of_other_pairs_Å": {"Tl–Tl": 3.84}, "lowest_mixture_of_other_formulas": [{"formula": "Tl4PuSe4", "space_group": "C2/m", "share_of_atoms": 0.75, "formation_energy_eV_per_atom": -0.864, "structure_is_from": "Alexandria"}, {"formula": "PuSe2", "space_group": "P2_1/c", "share_of_atoms": 0.25, "formation_energy_eV_per_atom": -1.658, "structure_is_by_analogy": true}], "energy_above_that_mixture_meV_per_atom": 15}, "notes_on_the_results": {"notes": ["Through their 6 Se, Tl1 and Tl3 each share edges with 8 Tl and 4 Pu, and corners with 2 Tl (Tl–Se–Tl 163 to 169°) and 4 Pu. Through its 6 Se, Tl2 shares edges with 6 Tl and 6 Pu, and corners with 6 Tl (Tl–Se–Tl 163 to 169°). Through its 6 Se, Pu shares edges with 9 Tl and 3 Pu, and corners with 6 Tl.", "The formation energy is relative to hcp Tl, distorted δ-Pu (not its usual form, antiferromagnetic in r²SCAN+rVV10, unlike the real metal) and trigonal Se.", "The relaxed crystal is itself among the listed phases, one from Alexandria.", "Its gap is called direct or indirect in the zone of the magnetic cell, which is twice as large as the crystal's primitive cell and folds its bands. r²SCAN puts the filled 5f levels of plutonium too high and the empty ones too low, so the real gap may be much wider than r²SCAN's.", "Spin–orbit coupling changes the gap by at most a third, and on average narrows the direct gaps by under a third of the least one, so the bands are taken not to be inverted by it. Its band edges weren't searched for again with spin–orbit coupling, so its gap with that may be too wide."]}, "run_times": {"relaxation_and_ground_state": ["The learned potential PET-OMat, first guess at the structure, which DFT may not use (12 atoms): 7 s on 4 vCPUs (AMD EPYC).", "r²SCAN+rVV10 single point (12 atoms, 3×3×3 k-mesh, spin-polarised): 86 s on 4 vCPUs (AMD EPYC).", "r²SCAN+rVV10 single point, 17 runs (spin-polarised, light settings): from 97 s (12 atoms, 160 k-points) to 31 min (48 atoms, 48 k-points) on 16 vCPUs, summing to 73 min.", "r²SCAN+rVV10 relaxation, 4 runs (spin-polarised): from 4.4 min (12 atoms, 294 k-points, 2 steps) to 19 min (24 atoms, 147 k-points, 4 steps) on 16 vCPUs (Intel Xeon), summing to 37 min.", "r²SCAN+rVV10 single point with band energies, 3 runs (24 atoms, spin-polarised): from 5.4 min (45 k-points, bands at 11 k-points) to 12 min (147 k-points, bands at 122 k-points) on 16 vCPUs (Intel Xeon), summing to 25 min.", "r²SCAN+rVV10+SOC single point with band energies (24 atoms, 45 k-points, bands at 11 k-points): 30 min on 16 vCPUs (Intel Xeon).", "Together these used 44 vCPU-hours."]}}